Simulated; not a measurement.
{"formula": "Ba2IrPt3Ge4", "space_group": "P-4m2", "property": "plasma frequency and Fermi velocity", "method": {"name": "r²SCAN", "program": "The DFT code and BoltzTraP2 26.3.1", "known_error": "In our tests on 28 metals, its plasma frequencies missed the measured ones by 13% in the median and were mostly too high, most of all in the magnets Fe and FeSn, at 1.7 and 2.6 times the measured."}, "notes": ["BoltzTraP2 interpolated the bands from 2310 irreducible k-points. The sums over the Fermi surface are at 300 K, without spin–orbit coupling. The plasma frequency is Drude's, unscreened. All electrons are taken to have one mean free path λ, which isn't calculated. Correlations that make electrons heavier are left out.", "These are the figures of the magnetic order that is given, and can change much with that order."], "caution": "The crystal's structure or ground state is in some doubt; see the notes after the results.", "values": {"plasma_frequency_eV": 3.75, "rms_fermi_velocity_1e5_m_per_s": 4.86, "resistivity_times_mean_free_path_1e-16_ohm_m2": 18.0, "lowest_plasma_frequency_eV": 1.55, "highest_plasma_frequency_eV": 4.46, "resistivity_times_mean_free_path_along_best_axis_1e-16_ohm_m2": 12.8, "resistivity_times_mean_free_path_along_worst_axis_1e-16_ohm_m2": 102}, "structure": {"cell": {"a": 4.415, "c": 10.602}, "sites": [["Ba", "2g", 0, 0.5, 0.2549], ["Ir", "1a", 0, 0, 0], ["Pt", "1b", 0.5, 0.5, 0], ["Pt", "2g", 0, 0.5, 0.6188], ["Ge", "1c", 0.5, 0.5, 0.5], ["Ge", "1d", 0, 0, 0.5], ["Ge", "2g", 0, 0.5, 0.8795]], "relaxed_in": "r²SCAN", "starting_structure": "a calculated one from the Alexandria database"}, "ground_state": {"method": "r²SCAN", "program": "dft", "energy_above_hull_meV_per_atom": 71, "magnetic_order": "antiferromagnetic", "kind_of_order_is_decided_in_this_method": false}, "notes_on_the_results": {"notes": ["The plasma frequency is 4.46 eV in the ab plane and 1.55 along c, with a root mean square of 3.75. On their own k-mesh, these sums have 0.47 states per eV and atom at the Fermi level.", "The resistivity times λ is 12.8 × 10⁻¹⁶ Ω m² in the ab plane and 102 along c, with a harmonic mean of 18.0.", "The remaining notes are on the crystal's structure and ground state.", "The magnetic order is undecided, since the lowest states are too close to rank with confidence. Only some starts reach its moments, and DFT often gives such a metal moments that the real one lacks, so this one's may not be real.", "Spin–orbit coupling takes the ground state's largest spin moment from 0.23 to 0.16 μB."]}, "run_times": {"this_property": ["r²SCAN single point with band energies, 18 runs (20 atoms, 243 k-points, spin-polarised): from 67 s (bands at 30 k-points) to 5.3 min (bands at 320 k-points) on 16 vCPUs (AMD EPYC), summing to 73 min.", "BoltzTraP2, band interpolation and Boltzmann transport, 6 runs (20 atoms, 20 bands): from 5 s (30 irreducible k-points) to 55 s (2,310 irreducible k-points) on 4 vCPUs (AMD EPYC), summing to 94 s.", "Together these used 19 vCPU-hours."]}}